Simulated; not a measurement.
{"material": "CoAl(110) on IrO₂(110) (rutile structure)", "family": "metal films on ceramics with which they would react", "design": {"metal": "CoAl(110)", "substrate": "IrO2(110)"}, "interface": "CoAl(110) on IrO₂(110) (rutile structure)", "metal_structure": "caesium chloride", "model": "A clean film on a clean face, at 0 K. It is strained to a common cell with at least six of its atoms to a layer, and never to a smaller one or a multiple of that, even where the two lattices match, so it usually meets the face at many different sites. The work of adhesion is the work to part them, or twice the metal's surface energy if that is less. The contact angle follows from it by the Young–Dupré equation.", "method": "r²SCAN+rVV10 with PAW at 450 eV, in the DFT code. The learned potential PET-MAD searched for the face's reconstruction and the film's placing, and DFT relaxed the lowest that it found, with the ceramic's lower half held and the film's outer layers rigid. There is no dipole correction. Each material's crystal and surface energy, and an insulator's band edges, were calculated once beforehand, and aren't among this design's timed runs.", "check_against_measurements": {"summary": "This method failed its check. On 45 pairs that would react, changes in the work of adhesion were 1.3 J/m² from those of liquid drops, mostly read at second hand, where 0.45 was allowed and predicting none gives 0.94. Under half of the large changes had the right sign. The drops' works were divided by 0.78, for temperature. A real drop lies on the products of its reaction, while this film lies on the unreacted crystal. The angle was not scored, and the height and any barrier are unchecked.", "properties": {}}, "known_limit": "There is no Hubbard U, and no spin unless the metal is a magnet, so the oxide's metal ions at the cut face may be poorly described.", "warnings": ["The film is perfectly ordered, and none of its elements is let gather at a face. Its contact angle is only formal."], "work_of_adhesion_J_per_m2": 3.05, "work_to_part_J_per_m2": 3.05, "work_to_part_before_sides_relax_J_per_m2": 4.26, "work_to_part_by_PET_MAD_J_per_m2": 2.57, "given_back_as_sides_relax_J_per_m2": {"film": 0.35, "ceramic": 0.86}, "contact_angle_degrees": 82, "metal_surface_energy_J_per_m2": 2.67, "ceramic_surface_energy_mean_of_both_faces_J_per_m2": 2.08, "first_layer_above_highest_ceramic_atom_angstrom": 1.2, "first_layer_to_nearest_ceramic_atom": {"Al–O": {"least_angstrom": 1.81, "mean_angstrom": 2.03, "film_atoms": 7, "film_atoms_near_the_least": 6, "near_means_within_angstrom": 0.35}, "Al–Ir": {"least_angstrom": 2.5, "mean_angstrom": 2.76, "film_atoms": 7, "film_atoms_near_the_least": 5, "near_means_within_angstrom": 0.35}, "Co–O": {"least_angstrom": 1.88, "mean_angstrom": 2.1, "film_atoms": 7, "film_atoms_near_the_least": 6, "near_means_within_angstrom": 0.35}, "Co–Ir": {"least_angstrom": 2.55, "mean_angstrom": 2.79, "film_atoms": 7, "film_atoms_near_the_least": 6, "near_means_within_angstrom": 0.35}}, "in_the_top_angstrom_of_a_cell_of_the_bare_face": "1 O", "area_angstrom2": 79.9, "film_principal_strains": [0.0533, -0.0344], "angle_as_laid_between_film_shortest_in_plane_bond_and_face_shortest_repeat_degrees": 21.8, "k_mesh": [4, 2, 1], "crystals": ["IrO₂ is indexed in P42/mnm, with a = 4.473 Å, c = 3.159 Å, as DFT relaxed it. It started from the Crystallography Open Database's entry 2101854, which PET-MAD relaxed first.", "CoAl is indexed in Pm-3m, with a = 2.818 Å, as DFT relaxed it. It started from the Materials Project's entry mp-284, which PET-MAD relaxed first."], "structure_relaxed_by_PET_MAD": {"cell_angstrom": [[-6.326, 3.159, 0.0], [-6.326, -9.477, 0.0], [0.0, 0.0, 27.083]], "elements": ["O", "O", "O", "O", "O", "O", "O", "O", "O", "O", "O", "O", "Ir", "Ir", "Ir", "Ir", "Ir", "Ir", "Ir", "Ir", "O", "O", "O", "O", "O", "O", "O", "O", "O", "O", "O", "O", "O", "O", "O", "O", "Ir", "Ir", "Ir", "Ir", "Ir", "Ir", "Ir", "Ir", "O", "O", "O", "O", "O", "O", "O", "O", "O", "O", "O", "O", "O", "O", "O", "O", "Ir", "Ir", "Ir", "Ir", "Ir", "Ir", "Ir", "Ir", "O", "O", "O", "O", "Al", "Al", "Al", "Al", "Al", "Al", "Al", "Co", "Co", "Co", "Co", "Co", "Co", "Co", "Al", "Al", "Al", "Al", "Al", "Al", "Al", "Co", "Co", "Co", "Co", "Co", "Co", "Co", "Al", "Al", "Al", "Al", "Al", "Al", "Al", "Co", "Co", "Co", "Co", "Co", "Co", "Co", "Al", "Al", "Al", "Al", "Al", "Al", "Al", "Co", "Co", "Co", "Co", "Co", "Co", "Co"], "positions_angstrom": [[-9.486, -6.317, 5.5], [-9.486, -3.158, 5.5], [-3.16, 0.001, 5.5], [-3.16, -3.158, 5.5], [-11.436, -4.738, 6.649], [-5.11, -4.738, 6.649], [-5.11, 1.58, 6.649], [-5.11, -1.579, 6.649], [-7.527, -4.738, 6.635], [-7.527, -1.579, 6.635], [-7.527, -7.897, 6.635], [-1.201, -1.579, 6.635], [-6.318, -6.318, 6.73], [-6.318, -3.158, 6.73], [-12.644, -6.318, 6.73], [-6.318, 0.001, 6.73], [-9.482, -4.738, 6.664], [-9.482, -1.579, 6.664], [-9.482, -7.897, 6.664], [-3.156, -1.579, 6.664], [-9.482, -6.318, 7.898], [-9.482, -3.159, 7.898], [-3.156, 0.0, 7.898], [-3.156, -3.159, 7.898], [-6.364, -6.318, 8.64], [-6.364, -3.159, 8.64], [-0.038, -0.0, 8.64], [-6.364, -0.0, 8.64], [-8.279, -4.739, 9.856], [-8.279, -1.58, 9.856], [-8.279, -7.898, 9.856], [-1.953, -1.58, 9.856], [-10.699, -4.739, 9.856], [-4.373, -4.739, 9.856], [-4.373, 1.58, 9.856], [-4.373, -1.58, 9.856], [-9.489, -6.318, 9.856], [-9.489, -3.159, 9.856], [-3.163, -0.0, 9.856], [-3.163, -3.159, 9.856], [-6.326, -4.739, 9.856], [-6.326, -1.58, 9.856], [-6.326, -7.898, 9.856], [-6.326, 1.58, 9.856], [-6.366, -6.33, 11.084], [-6.374, -3.139, 11.085], [-12.695, -6.307, 11.094], [-6.378, -0.0, 11.115], [-9.357, -6.326, 11.802], [-9.388, -3.167, 11.834], [-3.086, -0.018, 11.775], [-3.033, -3.171, 11.789], [-11.369, -4.726, 12.896], [-5.066, -4.711, 12.785], [-5.079, 1.574, 12.867], [-5.093, -1.6, 12.911], [-7.458, -4.739, 13.459], [-7.501, -1.573, 13.59], [-7.483, -7.881, 13.44], [-1.155, -1.558, 13.454], [-6.213, -6.277, 13.182], [-6.248, -3.185, 13.218], [0.127, 0.027, 13.231], [-6.241, -0.01, 13.235], [-9.424, -4.769, 13.044], [-3.13, -4.723, 13.016], [-3.131, 1.534, 12.954], [-3.146, -1.582, 12.967], [-9.29, -6.447, 14.352], [-9.642, -3.151, 14.312], [-3.34, -0.04, 14.258], [-3.181, -3.122, 14.298], [-13.939, -3.985, 15.269], [-10.432, -7.37, 15.619], [-13.088, -7.859, 15.326], [-18.418, -8.824, 15.591], [-15.745, -8.348, 15.74], [-14.791, -12.459, 15.696], [-11.248, -3.409, 15.434], [-9.486, -5.211, 15.785], [-12.18, -5.69, 15.707], [-14.969, -6.117, 15.81], [-13.796, -10.25, 15.499], [-11.19, -9.638, 15.542], [-16.59, -10.592, 15.72], [-19.386, -11.084, 15.322], [-8.033, -5.008, 17.576], [-10.803, -5.441, 17.649], [-13.495, -5.89, 17.632], [-12.575, -9.962, 17.567], [-16.249, -6.324, 17.664], [-15.256, -10.427, 17.607], [-18.015, -10.893, 17.565], [-15.287, -4.077, 17.582], [-11.719, -7.708, 17.612], [-14.344, -8.177, 17.583], [-13.452, -12.232, 17.61], [-17.108, -8.625, 17.612], [-16.221, -12.671, 17.581], [-12.611, -3.636, 17.535], [-13.942, -3.872, 19.591], [-10.327, -7.482, 19.591], [-13.038, -7.934, 19.591], [-18.46, -8.836, 19.591], [-15.749, -8.385, 19.591], [-14.846, -12.446, 19.591], [-11.231, -3.42, 19.591], [-9.423, -5.226, 19.591], [-12.134, -5.677, 19.591], [-14.846, -6.128, 19.591], [-13.942, -10.19, 19.591], [-11.231, -9.739, 19.591], [-16.653, -10.641, 19.591], [-19.364, -11.093, 19.591], [-8.068, -5.0, 21.583], [-10.779, -5.451, 21.583], [-13.49, -5.903, 21.583], [-12.586, -9.964, 21.583], [-16.201, -6.354, 21.583], [-15.297, -10.416, 21.583], [-18.008, -10.867, 21.583], [-15.297, -4.097, 21.583], [-11.682, -7.708, 21.583], [-14.394, -8.159, 21.583], [-13.49, -12.221, 21.583], [-17.105, -8.61, 21.583], [-16.201, -12.672, 21.583], [-12.586, -3.646, 21.583]]}, "structure_relaxed_by_DFT": {"cell_angstrom": [[-6.326, 3.159, 0.0], [-6.326, -9.477, 0.0], [0.0, 0.0, 27.083]], "elements": ["O", "O", "O", "O", "O", "O", "O", "O", "O", "O", "O", "O", "Ir", "Ir", "Ir", "Ir", "Ir", "Ir", "Ir", "Ir", "O", "O", "O", "O", "O", "O", "O", "O", "O", "O", "O", "O", "O", "O", "O", "O", "Ir", "Ir", "Ir", "Ir", "Ir", "Ir", "Ir", "Ir", "O", "O", "O", "O", "O", "O", "O", "O", "O", "O", "O", "O", "O", "O", "O", "O", "Ir", "Ir", "Ir", "Ir", "Ir", "Ir", "Ir", "Ir", "O", "O", "O", "O", "Al", "Al", "Al", "Al", "Al", "Al", "Al", "Co", "Co", "Co", "Co", "Co", "Co", "Co", "Al", "Al", "Al", "Al", "Al", "Al", "Al", "Co", "Co", "Co", "Co", "Co", "Co", "Co", "Al", "Al", "Al", "Al", "Al", "Al", "Al", "Co", "Co", "Co", "Co", "Co", "Co", "Co", "Al", "Al", "Al", "Al", "Al", "Al", "Al", "Co", "Co", "Co", "Co", "Co", "Co", "Co"], "positions_angstrom": [[-9.486, -6.317, 5.5], [-9.486, -3.158, 5.5], [-3.16, 0.001, 5.5], [-3.16, -3.158, 5.5], [-11.436, -4.738, 6.649], [-5.11, -4.738, 6.649], [-5.11, 1.58, 6.649], [-5.11, -1.579, 6.649], [-7.527, -4.738, 6.635], [-7.527, -1.579, 6.635], [-7.527, -7.897, 6.635], [-1.201, -1.579, 6.635], [-6.318, -6.318, 6.73], [-6.318, -3.158, 6.73], [-12.644, -6.318, 6.73], [-6.318, 0.001, 6.73], [-9.482, -4.738, 6.664], [-9.482, -1.579, 6.664], [-9.482, -7.897, 6.664], [-3.156, -1.579, 6.664], [-9.482, -6.318, 7.898], [-9.482, -3.159, 7.898], [-3.156, 0.0, 7.898], [-3.156, -3.159, 7.898], [-6.364, -6.318, 8.64], [-6.364, -3.159, 8.64], [-0.038, -0.0, 8.64], [-6.364, -0.0, 8.64], [-8.279, -4.739, 9.856], [-8.279, -1.58, 9.856], [-8.279, -7.898, 9.856], [-1.953, -1.58, 9.856], [-10.699, -4.739, 9.856], [-4.373, -4.739, 9.856], [-4.373, 1.58, 9.856], [-4.373, -1.58, 9.856], [-9.489, -6.318, 9.856], [-9.489, -3.159, 9.856], [-3.163, 0.0, 9.856], [-3.163, -3.159, 9.856], [-6.326, -4.739, 9.856], [-6.326, -1.58, 9.856], [-6.326, -7.898, 9.856], [-6.326, 1.58, 9.856], [-6.389, -6.33, 11.076], [-6.398, -3.138, 11.074], [-12.71, -6.314, 11.078], [-6.382, 0.003, 11.099], [-9.303, -6.335, 11.79], [-9.381, -3.169, 11.82], [-3.078, -0.021, 11.763], [-2.985, -3.174, 11.79], [-11.344, -4.738, 12.76], [-5.04, -4.725, 12.678], [-5.061, 1.572, 12.812], [-5.062, -1.612, 12.756], [-7.428, -4.75, 13.441], [-7.467, -1.572, 13.551], [-7.462, -7.884, 13.389], [-1.121, -1.554, 13.46], [-6.177, -6.289, 13.139], [-6.201, -3.194, 13.186], [0.154, 0.021, 13.191], [-6.219, -0.023, 13.169], [-9.4, -4.778, 13.0], [-3.105, -4.737, 12.993], [-3.117, 1.53, 12.936], [-3.113, -1.583, 12.962], [-9.269, -6.428, 14.332], [-9.608, -3.183, 14.294], [-3.298, -0.025, 14.196], [-3.088, -3.143, 14.287], [-13.932, -4.018, 15.202], [-10.432, -7.356, 15.57], [-13.088, -7.88, 15.301], [-18.414, -8.797, 15.536], [-15.753, -8.323, 15.709], [-14.787, -12.463, 15.677], [-11.247, -3.405, 15.389], [-9.479, -5.179, 15.746], [-12.172, -5.701, 15.649], [-14.953, -6.116, 15.776], [-13.882, -10.245, 15.434], [-11.167, -9.634, 15.493], [-16.59, -10.6, 15.645], [-19.397, -11.083, 15.284], [-8.033, -5.002, 17.541], [-10.809, -5.436, 17.597], [-13.493, -5.893, 17.58], [-12.582, -9.956, 17.496], [-16.256, -6.318, 17.616], [-15.267, -10.424, 17.562], [-18.017, -10.888, 17.506], [-15.289, -4.066, 17.525], [-11.715, -7.704, 17.555], [-14.346, -8.19, 17.534], [-13.453, -12.224, 17.55], [-17.114, -8.627, 17.562], [-16.232, -12.663, 17.531], [-12.621, -3.633, 17.471], [-13.946, -3.867, 19.539], [-10.331, -7.477, 19.539], [-13.042, -7.928, 19.539], [-18.465, -8.831, 19.539], [-15.754, -8.38, 19.539], [-14.85, -12.441, 19.539], [-11.235, -3.415, 19.539], [-9.428, -5.221, 19.539], [-12.139, -5.672, 19.539], [-14.85, -6.123, 19.539], [-13.946, -10.185, 19.539], [-11.235, -9.734, 19.539], [-16.657, -10.636, 19.539], [-19.368, -11.088, 19.539], [-8.072, -4.995, 21.531], [-10.783, -5.446, 21.531], [-13.494, -5.898, 21.531], [-12.59, -9.959, 21.531], [-16.205, -6.349, 21.531], [-15.302, -10.41, 21.531], [-18.013, -10.862, 21.531], [-15.302, -4.092, 21.531], [-11.687, -7.703, 21.531], [-14.398, -8.154, 21.531], [-13.494, -12.216, 21.531], [-17.109, -8.605, 21.531], [-16.205, -12.667, 21.531], [-12.59, -3.641, 21.531]]}, "notes_on_the_results": {"warnings": ["By PET-MAD's energies of known phases, these two would react, by 1.07 eV an atom. This is their contact before any new phase has grown."]}, "run_times": ["search of a film's placings with PET-MAD (128 atoms): 130 s on 16 vCPUs (AMD EPYC).", "r²SCAN+rVV10 relaxation of a slab, 5 runs (56 to 128 atoms): 44 to 1,075 s each on 16 vCPUs (Intel Xeon)."]}